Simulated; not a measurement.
{"formula": "Sr2GaWO6", "space_group": "P2_1/c", "property": "orbital make-up of the electronic states", "method": {"name": "r²SCAN+U (U = 3 eV on W), with Löwdin's projections of the states", "program": "our DFT code", "known_error": "In our tests on eleven compounds of Cr to Ni, VASP's U, which acts on other orbitals than our DFT code's, gave the d states 1 to 9 points more of the valence edge, in one made the lowest empty state another band's, and moved the d states' centre up by up to 0.4 eV and the anion's p down by up to 0.6 in the five where those were compared, while another choice of orbitals often changes a share by 10 to 60% of itself."}, "notes": ["Our DFT code projects the states on free atoms' orbitals, made orthogonal by Löwdin's method, and our own script averages over energy, so counts and shares are approximate.", "A shell's centre is the mean energy of the middle 80% of its filled states, over all its element's atoms, and its marks are the means around their 10% and 90% points. Its count includes its share of the bonds, so a formally empty shell has one too.", "What a shell has below the lowest energy that is counted, as in the 2s bands of N, O and F, is left out, so its count can be short.", "Energies are from the valence-band top, and states are counted down to −12 eV, or −17 for Ga 4s. A shell may have gaps between its marks, so its centre is a mean and needn't be a level. Weight in a distant band can pull a mark far out, and the centre too.", "The U lowers the filled states of the shell that it acts on and raises the empty ones, so these figures depend on its size.", "The shares of the highest filled and the lowest empty state are means over any states that are degenerate with them. Those within 0.3 eV can differ, since a flatter band nearby can outweigh that state.", "The rest of the states lies in shells that aren't named, such as most elements' outer s, or in no orbital, as between the atoms. Most metals' empty p shells aren't projected on, so their neighbours' counts and shares take in part of that weight.", "The empty d shell of Sr is projected on for the shares, and not for the counts.", "The d shell of Sr is wide enough to take in part of the neighbours' states, so its weight in the filled states can be too high.", "These states are calculated without spin–orbit coupling, which would split W 5d.", "The remaining notes are on the crystal's structure and ground state.", "The gap in r²SCAN+U may be too narrow, but a U on Mo or W can also open a gap in a crystal that is really a metal.", "The magnetic orders were compared without spin–orbit coupling, which is strong on W, and can change which is lowest.", "r²SCAN+U can choose the wrong magnetic order, or give one to a crystal that really has none.", "A U can give moments to a compound with one d electron that really has none, as it does the metal SrVO₃, and VO₂, whose ions really pair."], "caution": "The crystal's structure or ground state is in some doubt; see the notes after the results.", "values": {"filled_shells": {"Ga 4s": {"electrons_per_atom": 0.5, "centre_eV": -8.61, "lower_mark_eV": -9.1, "upper_mark_eV": -6.5}, "Ga 4p": {"electrons_per_atom": 0.7, "centre_eV": -6.26, "lower_mark_eV": -7.4, "upper_mark_eV": -3.8}, "W 5d": {"electrons_per_atom": 3.3, "centre_eV": -5.51, "lower_mark_eV": -7.4, "upper_mark_eV": -0.7}, "O 2p": {"electrons_per_atom": 5.1, "centre_eV": -4.37, "lower_mark_eV": -7.0, "upper_mark_eV": -2.7}}, "shares_within_0.3_eV_of_the_valence_band_top_percent": {"W 5d": 51, "O 2p": 41, "Sr 4d": 4, "Ga 4p": 1, "the rest": 3}, "shares_within_0.3_eV_of_the_conduction_band_bottom_percent": {"W 5d": 68, "O 2p": 22, "Sr 4d": 5, "Ga 4p": 1, "the rest": 4}, "shares_of_the_highest_filled_state_percent": {"O 2p": 48, "W 5d": 47, "Sr 4d": 1, "Ga 4p": 1, "the rest": 3}, "shares_of_the_lowest_empty_state_percent": {"W 5d": 63, "O 2p": 25, "Sr 4d": 6, "the rest": 6}, "other_spins_edge_below_the_valence_band_top_eV": 2.22, "other_spins_edge_above_the_conduction_band_bottom_eV": 0.49, "top_and_bottom_have_opposite_spins": false}, "structure": {"cell": {"a": 5.571, "b": 5.535, "c": 9.654, "beta": 125.16}, "sites": [["Sr", "4e", 0.2486, 0.0017, 0.7494], ["Ga", "2a", 0, 0, 0], ["W", "2d", 0.5, 0, 0.5], ["O", "4e", 0.2196, 0.2514, 0.4756], ["O", "4e", 0.2403, 0.7547, 0.4801], ["O", "4e", 0.2905, -0.001, 0.2475]], "relaxed_in": "r²SCAN+U (U = 3 eV on W)", "starting_structure": "a calculated one from the Alexandria database"}, "ground_state": {"method": "r²SCAN+U", "program": "our DFT code", "energy_above_hull_meV_per_atom": 28, "magnetic_order": "ferromagnetic"}, "notes_on_the_results": {"notes": ["The remaining notes are on the crystal's structure and ground state.", "The lowest calculated mixture of competing phases rests on the fitted energy of W, with which that metal's compounds are usually off by 0.1 eV for each of its atoms, and seldom by over 0.3. Alloys and other metal-rich compounds of W are left out in r²SCAN+U, and one of them might lower the mixture.", "The electrons with a U may settle in several states, and this is the lowest that a search found in this cell."]}, "run_times": {"this_property": ["Our DFT code, r²SCAN+U single point with density of states, 2 runs (20 atoms, 100 k-points, 700-point k-mesh for the density of states, spin-polarised): 82 to 90 s each on 16 vCPUs (AMD EPYC).", "Of these, the runs added for the analysis of the shells (methods run: r²SCAN+U) used 22 vCPU-minutes.", "Of these, the runs added for the analysis of the band edges (methods run: r²SCAN+U) used 24 vCPU-minutes.", "A calculation may also rest on runs that weren't added for it."]}}